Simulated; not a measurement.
{"formula": "LaSi2", "space_group": "I4_1/amd", "property": "relaxed structure and ground state", "method": {"name": "r²SCAN", "program": "dft", "in_general": "The crystal is relaxed with density functional theory in a plane-wave PAW code, using r²SCAN, a meta-GGA functional, with spin. DFT starts from a learned potential's guess (PET-MAD or PET-OMat) where that lies near the starting structure, and from the starting structure too where the guess goes far. A few collinear magnetic orders are tried wherever a moment survives, and the relaxation keeps the starting symmetry unless such an order lowers it. All this is at 0 K, for perfectly ordered crystals, without zero-point energy, spin–orbit coupling, a Hubbard U or long-range dispersion forces."}, "values": {"volume_Å3_per_atom": 21.86, "density_g_per_cm3": 4.94, "formation_energy_eV_per_atom": -0.705, "cohesive_energy_eV_per_atom": 5.13, "band_gap_eV": 0.0, "magnetic_order": "none"}, "structure": {"origin_choice": 2, "cell": {"a": 4.381, "c": 13.667}, "sites": [["La", "4a", 0, 0.75, 0.125], ["Si", "8e", 0, 0.25, 0.2897]], "relaxed_in": "r²SCAN", "starting_structure": "a calculated one from the Materials Project", "before_relaxation": {"space_group": "I4_1/amd", "origin_choice": 2, "cell": {"a": 4.388, "c": 13.61}, "sites": [["La", "4a", 0, 0.75, 0.125], ["Si", "8e", 0, 0.25, 0.2892]]}}, "notes_on_the_results": {"notes": ["Relaxed LaSi₂: space group I4_1/amd, 6 atoms in the primitive cell, 21.86 Å³ per atom, 4.94 g/cm³", "Neighbours: La has 12 Si (4 at 3.14 and 8 at 3.31 Å). Si has 3 Si (1 at 2.33 and 2 at 2.44 Å) and 6 La (2 at 3.14 and 4 at 3.31 Å).", "Formation energy: −0.705 eV per atom, from double hcp La (space group P6_3/mmc) and Si (space group Fd-3m).", "Magnetism: no moments. No lower state came from starting with parallel spins.", "Band gap (r²SCAN): none, so it is a metal. The density of states at the Fermi level, averaged over about 0.1 eV, is 0.44 per eV per atom."]}, "run_times": {"this_calculation": ["r²SCAN single point, 5 runs (6 atoms): from 5 s (64 k-points, spin-polarised) to 13 s (243 k-points, spin-polarised, light settings) on 4 vCPUs, summing to 38 s.", "r²SCAN relaxation (6 atoms, 288 k-points, 8 steps): 21 s on 4 vCPUs (Intel Xeon).", "r²SCAN relaxation (6 atoms, 800 k-points, 5 steps): 9 s on 16 vCPUs (AMD EPYC).", "r²SCAN single point with band energies (6 atoms, 400 k-points, bands at 172 k-points): 10 s on 4 vCPUs (AMD EPYC).", "Together these used 7.0 vCPU-minutes."]}}